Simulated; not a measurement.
{"formula": "Tl2Y2PaSe6", "space_group": "C2/m", "property": "orbital make-up of the electronic states", "method": {"name": "r²SCAN+rVV10, with Löwdin's projections of the states", "program": "our DFT code", "known_error": "In our tests on 61 crystals, our DFT code and VASP agreed within 0.05 eV on a centre and 1 point on a share nine times in ten, but another choice of orbitals often changes a share by 10 to 60% of itself, and typically moves a centre by 0.1 eV, or by 0.3 for an early metal's d and 0.7 for a metal's p."}, "notes": ["Our DFT code projects the states on free atoms' orbitals, made orthogonal by Löwdin's method, and our own script averages over energy, so counts and shares are approximate.", "A shell's centre is the mean energy of the middle 80% of its filled states, over all its element's atoms, and its marks are the means around their 10% and 90% points. Its count includes its share of the bonds, so a formally empty shell has one too.", "Energies are from the valence-band top, and states are counted down to −12 eV, or −17 for Tl 6s, Tl 6p, Y 4d, Pa 6d and Se 4p. A shell may have gaps between its marks, so its centre is a mean and needn't be a level. Weight in a distant band can pull a mark far out, and the centre too.", "In reality the 5f states of Pa are much changed by spin–orbit coupling and by correlation, which are left out, so their figures are only a rough guide.", "The shares of the highest filled and the lowest empty state are means over any states that are degenerate with them. Those within 0.3 eV can differ, since a flatter band nearby can outweigh that state.", "The rest of the states lies in shells that aren't named, such as most elements' outer s, or in no orbital, as between the atoms. Most metals' empty p shells aren't projected on, so their neighbours' counts and shares take in part of that weight.", "The d shells of Y and Pa are wide enough to take in part of the neighbours' states, so their weight in the filled states can be too high.", "These states are calculated without spin–orbit coupling, which would split Se 4p and Tl 6p.", "The remaining notes are on the crystal's structure and ground state.", "Few compounds of Pa have been made, so a missing competing phase is likelier than usual.", "A partly filled 5f shell has several states in r²SCAN, and a calculation can end in one that is up to 0.1 eV per atom above the lowest, with another gap and another ranking of the magnetic orders.", "r²SCAN puts the filled 5f levels of protactinium too high and the empty ones too low, so the real gap may be much wider than r²SCAN's.", "With spin–orbit coupling a gap in r²SCAN+rVV10 is usually too narrow, so it needn't be nearer the real one than the gap without.", "r²SCAN+rVV10 can choose the wrong magnetic order, or give one to a crystal that really has none."], "caution": "The crystal's structure or ground state is in some doubt; see the notes after the results.", "structure": {"cell": {"a": 7.17, "b": 12.44, "c": 8.064, "beta": 107.38}, "sites": [["Tl", "4g", 0, 0.167, 0], ["Y", "4h", 0, 0.3331, 0.5], ["Pa", "2c", 0, 0, 0.5], ["Se", "4i", 0.2635, 0, 0.2939], ["Se", "8j", 0.2347, 0.1662, 0.7055]], "relaxed_in": "r²SCAN+rVV10", "starting_structure": "a calculated one from the Alexandria database"}, "values": {"filled_shells": {"Tl 6s": {"electrons_per_atom": 1.9, "centre_eV": -5.4, "lower_mark_eV": -6.7, "upper_mark_eV": -2.1}, "Tl 6p": {"electrons_per_atom": 0.9, "centre_eV": null, "lower_mark_eV": null, "upper_mark_eV": -2.7}, "Y 4d": {"electrons_per_atom": 1.7, "centre_eV": null, "lower_mark_eV": null, "upper_mark_eV": -2.4}, "Pa 6d": {"electrons_per_atom": 2.4, "centre_eV": null, "lower_mark_eV": null, "upper_mark_eV": -2.7}, "Pa 5f": {"electrons_per_atom": 1.8, "centre_eV": -1.03, "lower_mark_eV": -3.1, "upper_mark_eV": 0.0}, "Se 4p": {"electrons_per_atom": 4.6, "centre_eV": -3.15, "lower_mark_eV": -4.6, "upper_mark_eV": -2.1}}, "shares_within_0.3_eV_of_the_valence_band_top_percent": {"Pa 5f": 97, "Y 4d": 2, "Se 4p": 1}, "shares_within_0.3_eV_of_the_conduction_band_bottom_percent": {"Pa 5f": 51, "Y 4d": 27, "Pa 6d": 7, "Se 4p": 6, "Tl 6p": 5, "the rest": 4}, "shares_of_the_highest_filled_state_percent": {"Pa 5f": 100}, "shares_of_the_lowest_empty_state_percent": {"Pa 5f": 58, "Y 4d": 23, "Tl 6p": 9, "Pa 6d": 4, "Se 4p": 2, "the rest": 4}, "other_spins_edge_below_the_valence_band_top_eV": 1.1, "other_spins_edge_above_the_conduction_band_bottom_eV": 0.2, "top_and_bottom_have_opposite_spins": false}, "ground_state": {"method": "r²SCAN+rVV10", "program": "our DFT code", "energy_above_hull_meV_per_atom": 24, "magnetic_order": "ferromagnetic", "kind_of_order_is_decided_in_this_method": false}, "notes_on_the_results": {"notes": ["Part of Tl 6p lies far down, among the s bands, which pull its lower mark down to −13.3 eV, and can pull its centre too, which comes out at −5.22 eV, so neither is given as a value.", "Part of Y 4d lies far down, among the s bands, which pull its lower mark down to −11.9 eV, and can pull its centre too, which comes out at −4.04 eV, so neither is given as a value.", "Part of Pa 6d lies far down, among the s bands, which pull its lower mark down to −13.4 eV, and can pull its centre too, which comes out at −4.91 eV, so neither is given as a value.", "The remaining notes are on the crystal's structure and ground state.", "The ground state's moments on protactinium are the spins alone, without the orbital moments that spin–orbit coupling brings. The real moments on protactinium, and their order, may be quite different, or they may vanish.", "The magnetic order is undecided, since the lowest states are too close to rank with confidence."]}, "run_times": {"this_property": ["Our DFT code, r²SCAN+rVV10 single point with density of states (11 atoms, 100 k-points, 800-point k-mesh for the density of states, spin-polarised): 79 s on 16 vCPUs (AMD EPYC)."]}}